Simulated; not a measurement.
{"material": "amorphous Lu₀.₆Sr₀.₄O₀.₇₉N₀.₃₄ on GaN", "family": "amorphous insulators on GaN and silicon carbide", "design": {"channel": "GaN", "host": "Lu", "guest": "Sr", "share": 0.4, "nitrogen": 0.3}, "what": "one periodic stack of partly crystallised Lu₀.₆Sr₀.₄O₀.₇₉N₀.₃₄ and GaN(0001), with two interfaces", "formula": "Ga120Lu30Sr20H18N140O44", "method": "Quenched from the melt with the learned potential PET-MAD, and partly relaxed in r²SCAN with the channel's inner planes held. The barriers use this stack's line-up, HSE06 edges for the channel, and dielectric-dependent PBE0 edges for the vibrating glass. The channel is two mirrored halves, whose backs are capped with hydrogen and face each other across a gap.", "check_against_measurements": {"summary": "Barriers for holes were compared with 18 photoemission values from three groups, mostly of simple oxides on GaN. A change of insulator within one group's values was 0.63 eV off, against 1.03 eV for predicting no change, but among the metal oxides alone it was hardly better than predicting no change. Barriers for electrons failed the same check (1.6 eV off, no better than no change), and oxynitrides, the interface's own dipole and the other properties are unchecked.", "properties": {"barrier for holes": {"bar": "missed, with an error in a change of 0.63 eV, where 0.5 was allowed and predicting no change gives 1.03", "least_change_taken_as_resolved": "0.65 eV"}}, "failed": {"barrier for electrons": "an error in a change of 1.63 eV, against a bar of 0.50 and 1.60 for predicting no change"}}, "known_limit": "Against 12 measured cases on GaN and SiC, ten of this method's conduction edges were within about 0.8 eV, as often high as low. MgO's was about 3 eV too low, and that of an oxide of Al and Ti 1.5 eV too high. So a change in the barrier for electrons between insulators was no better than predicting none.", "caveats": ["By our own rule, a cell is partly crystallised if its cations' strongest Bragg peak is over half a perfect crystal's. Glassy ones have 0.15 to 0.4 of it, and some lie between.", "The hybrid's gaps of these glasses can miss those of real films by about 2 eV either way. Silica's is 9.9 eV against a measured 8.9 (Afanas'ev and Stesmans, 2000), and MgO's barriers on GaN are 2.3 eV for holes and 0.1 for electrons, against a measured 1.2 and 2.8 (Supardan and colleagues, 2019)."], "caution": "Some of these results are doubtful; see the notes after them.", "quench_ps": 13.8, "partly_crystallised": true, "strongest_bragg_peak_of_the_cations": 0.675, "barriers_ev": {"electrons": 0.484, "holes": -0.611}, "r2scan_gap_at_one_k_point_ev": 1.218, "largest_force_left_ev_angstrom": 0.079, "structure_from_learned_potential": {"lattice_angstrom": [[9.567, 5.524, 0.0], [-9.567, 5.524, 0.0], [0.0, 0.0, 48.497]], "sites_fractional": [["Ga", 0.0012, 0.4968, 0.5683], ["Ga", 0.1644, 0.8333, 0.5782], ["Ga", 0.9986, 0.0031, 0.5782], ["Ga", 0.1714, 0.3322, 0.5783], ["Ga", 0.334, 0.667, 0.5786], ["Ga", 0.3254, 0.1534, 0.5794], ["Ga", 0.4987, 0.5, 0.5779], ["Ga", 0.6727, 0.8304, 0.5781], ["Ga", 0.5048, 0.0036, 0.5805], ["Ga", 0.6667, 0.3338, 0.5807], ["Ga", 0.8388, 0.6711, 0.5794], ["Ga", 0.8325, 0.1689, 0.5791], ["N", 0.1682, 0.6669, 0.5648], ["N", 0.3352, 0.9946, 0.5651], ["N", 0.1677, 0.1659, 0.565], ["N", 0.3328, 0.5011, 0.565], ["N", 0.5033, 0.8332, 0.5666], ["N", 0.4962, 0.3282, 0.5672], ["N", 0.6698, 0.6628, 0.5651], ["N", 0.8313, 0.0023, 0.5652], ["N", 0.668, 0.1704, 0.5656], ["N", 0.8339, 0.5009, 0.5659], ["N", 0.9998, 0.8362, 0.565], ["N", 0.0032, 0.3304, 0.5646], ["Ga", 0.17, 0.6698, 0.5237], ["Ga", 0.3345, 1.0, 0.5251], ["Ga", 0.1672, 0.1662, 0.5249], ["Ga", 0.3333, 0.5002, 0.5248], ["Ga", 0.5011, 0.8343, 0.5256], ["Ga", 0.499, 0.3319, 0.5259], ["Ga", 0.667, 0.6664, 0.5249], ["Ga", 0.8329, 0.0001, 0.525], ["Ga", 0.6664, 0.1669, 0.5254], ["Ga", 0.8299, 0.5, 0.5242], ["Ga", 0.9998, 0.8339, 0.5249], ["Ga", 0.0003, 0.3296, 0.5237], ["N", 0.0, 0.5, 0.5118], ["N", 0.1667, 0.8333, 0.5118], ["N", 0.0, 0.0, 0.5118], ["N", 0.1667, 0.3333, 0.5118], ["N", 0.3333, 0.6667, 0.5118], ["N", 0.3333, 0.1667, 0.5118], ["N", 0.5, 0.5, 0.5118], ["N", 0.6667, 0.8333, 0.5118], ["N", 0.5, 0.0, 0.5118], ["N", 0.6667, 0.3333, 0.5118], ["N", 0.8333, 0.6667, 0.5118], ["N", 0.8333, 0.1667, 0.5118], ["Ga", 0.0, 0.5, 0.4714], ["Ga", 0.1667, 0.8333, 0.4714], ["Ga", 0.0, 0.0, 0.4714], ["Ga", 0.1667, 0.3333, 0.4714], ["Ga", 0.3333, 0.6667, 0.4714], ["Ga", 0.3333, 0.1667, 0.4714], ["Ga", 0.5, 0.5, 0.4714], ["Ga", 0.6667, 0.8333, 0.4714], ["Ga", 0.5, 0.0, 0.4714], ["Ga", 0.6667, 0.3333, 0.4714], ["Ga", 0.8333, 0.6667, 0.4714], ["Ga", 0.8333, 0.1667, 0.4714], ["N", 0.1667, 0.6667, 0.4582], ["N", 0.3333, 1.0, 0.4582], ["N", 0.1667, 0.1667, 0.4582], ["N", 0.3333, 0.5, 0.4582], ["N", 0.5, 0.8333, 0.4582], ["N", 0.5, 0.3333, 0.4582], ["N", 0.6667, 0.6667, 0.4582], ["N", 0.8333, 1.0, 0.4582], ["N", 0.6667, 0.1667, 0.4582], ["N", 0.8333, 0.5, 0.4582], ["N", 0.0, 0.8333, 0.4582], ["N", 1.0, 0.3333, 0.4582], ["Ga", 0.1667, 0.6667, 0.4179], ["Ga", 0.3333, 1.0, 0.4179], ["Ga", 0.1667, 0.1667, 0.4179], ["Ga", 0.3333, 0.5, 0.4179], ["Ga", 0.5, 0.8333, 0.4179], ["Ga", 0.5, 0.3333, 0.4179], ["Ga", 0.6667, 0.6667, 0.4179], ["Ga", 0.8333, 1.0, 0.4179], ["Ga", 0.6667, 0.1667, 0.4179], ["Ga", 0.8333, 0.5, 0.4179], ["Ga", 0.0, 0.8333, 0.4179], ["Ga", 1.0, 0.3333, 0.4179], ["N", 0.0, 0.5, 0.4047], ["N", 0.1667, 0.8333, 0.4047], ["N", 0.0, 0.0, 0.4047], ["N", 0.1667, 0.3333, 0.4047], ["N", 0.3333, 0.6667, 0.4047], ["N", 0.3333, 0.1667, 0.4047], ["N", 0.5, 0.5, 0.4047], ["N", 0.6667, 0.8333, 0.4047], ["N", 0.5, 0.0, 0.4047], ["N", 0.6667, 0.3333, 0.4047], ["N", 0.8333, 0.6667, 0.4047], ["N", 0.8333, 0.1667, 0.4047], ["Ga", 0.0, 0.5, 0.3643], ["Ga", 0.1667, 0.8333, 0.3643], ["Ga", 0.0, 0.0, 0.3643], ["Ga", 0.1667, 0.3333, 0.3643], ["Ga", 0.3333, 0.6667, 0.3643], ["Ga", 0.3333, 0.1667, 0.3643], ["Ga", 0.5, 0.5, 0.3643], ["Ga", 0.6667, 0.8333, 0.3643], ["Ga", 0.5, 0.0, 0.3643], ["Ga", 0.6667, 0.3333, 0.3643], ["Ga", 0.8333, 0.6667, 0.3643], ["Ga", 0.8333, 0.1667, 0.3643], ["N", 0.1667, 0.6667, 0.3511], ["N", 0.3333, 1.0, 0.3511], ["N", 0.1667, 0.1667, 0.3511], ["N", 0.3333, 0.5, 0.3511], ["N", 0.5, 0.8333, 0.3511], ["N", 0.5, 0.3333, 0.3511], ["N", 0.6667, 0.6667, 0.3511], ["N", 0.8333, 1.0, 0.3511], ["N", 0.6667, 0.1667, 0.3511], ["N", 0.8333, 0.5, 0.3511], ["N", 0.0, 0.8333, 0.3511], ["N", 1.0, 0.3333, 0.3511], ["H", 0.3333, 1.0, 0.3301], ["H", 0.1667, 0.1667, 0.3301], ["H", 0.3333, 0.5, 0.3301], ["H", 0.5, 0.8333, 0.3301], ["H", 0.6667, 0.6667, 0.3301], ["H", 0.6667, 0.1667, 0.3301], ["H", 0.8333, 0.5, 0.3301], ["H", 0.0, 0.8333, 0.3301], ["H", 1.0, 0.3333, 0.3301], ["Ga", 0.9952, 0.5078, 0.0008], ["Ga", 0.1775, 0.8552, 0.9998], ["Ga", 0.9766, 0.9849, 0.0002], ["Ga", 0.1769, 0.3275, 0.9989], ["Ga", 0.3185, 0.6581, 0.9999], ["Ga", 0.3536, 0.1747, 0.9982], ["Ga", 0.5066, 0.5185, 0.9998], ["Ga", 0.6883, 0.8398, 0.9983], ["Ga", 0.507, 0.9901, 0.9979], ["Ga", 0.637, 0.321, 0.9996], ["Ga", 0.8338, 0.6695, 0.0064], ["Ga", 0.8425, 0.1839, 0.9997], ["N", 0.1633, 0.678, 0.0129], ["N", 0.3496, 0.0078, 0.0133], ["N", 0.1653, 0.1528, 0.01], ["N", 0.331, 0.4994, 0.0132], ["N", 0.5031, 0.8221, 0.011], ["N", 0.4937, 0.3476, 0.0157], ["N", 0.6725, 0.6746, 0.0157], ["N", 0.8323, 0.0154, 0.0151], ["N", 0.6662, 0.1679, 0.0116], ["N", 0.819, 0.4923, 0.0127], ["N", 0.0031, 0.8344, 0.0142], ["N", 0.0136, 0.3457, 0.0123], ["Ga", 0.1669, 0.6686, 0.0534], ["Ga", 0.3364, 0.0017, 0.0534], ["Ga", 0.1672, 0.1648, 0.0523], ["Ga", 0.3331, 0.4996, 0.0534], ["Ga", 0.5009, 0.8318, 0.0524], ["Ga", 0.4992, 0.3351, 0.0545], ["Ga", 0.6654, 0.6671, 0.0551], ["Ga", 0.8326, 0.0017, 0.0543], ["Ga", 0.6665, 0.166, 0.0528], ["Ga", 0.8309, 0.4973, 0.054], ["Ga", 0.0021, 0.8348, 0.0547], ["Ga", 0.0024, 0.3344, 0.0531], ["N", 0.0, 0.5, 0.0668], ["N", 0.1667, 0.8333, 0.0668], ["N", 0.0, 0.0, 0.0668], ["N", 0.1667, 0.3333, 0.0668], ["N", 0.3333, 0.6667, 0.0668], ["N", 0.3333, 0.1667, 0.0668], ["N", 0.5, 0.5, 0.0668], ["N", 0.6667, 0.8333, 0.0668], ["N", 0.5, 0.0, 0.0668], ["N", 0.6667, 0.3333, 0.0668], ["N", 0.8333, 0.6667, 0.0668], ["N", 0.8333, 0.1667, 0.0668], ["Ga", 0.0, 0.5, 0.1071], ["Ga", 0.1667, 0.8333, 0.1071], ["Ga", 0.0, 0.0, 0.1071], ["Ga", 0.1667, 0.3333, 0.1071], ["Ga", 0.3333, 0.6667, 0.1071], ["Ga", 0.3333, 0.1667, 0.1071], ["Ga", 0.5, 0.5, 0.1071], ["Ga", 0.6667, 0.8333, 0.1071], ["Ga", 0.5, 0.0, 0.1071], ["Ga", 0.6667, 0.3333, 0.1071], ["Ga", 0.8333, 0.6667, 0.1071], ["Ga", 0.8333, 0.1667, 0.1071], ["N", 0.1667, 0.6667, 0.1203], ["N", 0.3333, 1.0, 0.1203], ["N", 0.1667, 0.1667, 0.1203], ["N", 0.3333, 0.5, 0.1203], ["N", 0.5, 0.8333, 0.1203], ["N", 0.5, 0.3333, 0.1203], ["N", 0.6667, 0.6667, 0.1203], ["N", 0.8333, 1.0, 0.1203], ["N", 0.6667, 0.1667, 0.1203], ["N", 0.8333, 0.5, 0.1203], ["N", 0.0, 0.8333, 0.1203], ["N", 1.0, 0.3333, 0.1203], ["Ga", 0.1667, 0.6667, 0.1607], ["Ga", 0.3333, 1.0, 0.1607], ["Ga", 0.1667, 0.1667, 0.1607], ["Ga", 0.3333, 0.5, 0.1607], ["Ga", 0.5, 0.8333, 0.1607], ["Ga", 0.5, 0.3333, 0.1607], ["Ga", 0.6667, 0.6667, 0.1607], ["Ga", 0.8333, 1.0, 0.1607], ["Ga", 0.6667, 0.1667, 0.1607], ["Ga", 0.8333, 0.5, 0.1607], ["Ga", 0.0, 0.8333, 0.1607], ["Ga", 1.0, 0.3333, 0.1607], ["N", 0.0, 0.5, 0.1739], ["N", 0.1667, 0.8333, 0.1739], ["N", 0.0, 0.0, 0.1739], ["N", 0.1667, 0.3333, 0.1739], ["N", 0.3333, 0.6667, 0.1739], ["N", 0.3333, 0.1667, 0.1739], ["N", 0.5, 0.5, 0.1739], ["N", 0.6667, 0.8333, 0.1739], ["N", 0.5, 0.0, 0.1739], ["N", 0.6667, 0.3333, 0.1739], ["N", 0.8333, 0.6667, 0.1739], ["N", 0.8333, 0.1667, 0.1739], ["Ga", 0.0, 0.5, 0.2142], ["Ga", 0.1667, 0.8333, 0.2142], ["Ga", 0.0, 0.0, 0.2142], ["Ga", 0.1667, 0.3333, 0.2142], ["Ga", 0.3333, 0.6667, 0.2142], ["Ga", 0.3333, 0.1667, 0.2142], ["Ga", 0.5, 0.5, 0.2142], ["Ga", 0.6667, 0.8333, 0.2142], ["Ga", 0.5, 0.0, 0.2142], ["Ga", 0.6667, 0.3333, 0.2142], ["Ga", 0.8333, 0.6667, 0.2142], ["Ga", 0.8333, 0.1667, 0.2142], ["N", 0.1667, 0.6667, 0.2274], ["N", 0.3333, 1.0, 0.2274], ["N", 0.1667, 0.1667, 0.2274], ["N", 0.3333, 0.5, 0.2274], ["N", 0.5, 0.8333, 0.2274], ["N", 0.5, 0.3333, 0.2274], ["N", 0.6667, 0.6667, 0.2274], ["N", 0.8333, 1.0, 0.2274], ["N", 0.6667, 0.1667, 0.2274], ["N", 0.8333, 0.5, 0.2274], ["N", 0.0, 0.8333, 0.2274], ["N", 1.0, 0.3333, 0.2274], ["H", 0.3333, 1.0, 0.2484], ["H", 0.1667, 0.1667, 0.2484], ["H", 0.3333, 0.5, 0.2484], ["H", 0.5, 0.8333, 0.2484], ["H", 0.6667, 0.6667, 0.2484], ["H", 0.6667, 0.1667, 0.2484], ["H", 0.8333, 0.5, 0.2484], ["H", 0.0, 0.8333, 0.2484], ["H", 1.0, 0.3333, 0.2484], ["O", 0.201, 0.3093, 0.9596], ["N", 0.632, 0.7889, 0.9123], ["Lu", 0.5464, 0.6209, 0.8827], ["Lu", 0.3163, 0.9541, 0.6395], ["O", 0.7562, 0.3335, 0.8515], ["N", 0.6793, 0.8956, 0.725], ["Lu", 0.4549, 0.1041, 0.7628], ["Sr", 0.2425, 0.6956, 0.6993], ["Lu", 0.1971, 0.8996, 0.8741], ["Lu", 0.9978, 0.878, 0.6448], ["Lu", 0.0692, 0.4041, 0.946], ["O", 0.1017, 0.6902, 0.86], ["Lu", 0.1469, 0.4534, 0.7576], ["O", 0.0351, 0.6192, 0.7308], ["O", 0.5837, 0.0532, 0.7882], ["N", 0.5031, 0.2466, 0.9658], ["N", 0.9972, 0.4434, 0.9066], ["N", 0.045, 0.267, 0.728], ["O", 0.2015, 0.9266, 0.9633], ["Sr", 0.5154, 0.9134, 0.8795], ["O", 0.3719, 0.3266, 0.8458], ["Lu", 0.4171, 0.3765, 0.9405], ["O", 0.2169, 0.6525, 0.7824], ["Sr", 0.4782, 0.4527, 0.7613], ["Lu", 0.5611, 0.684, 0.7009], ["Lu", 0.0018, 0.1795, 0.6404], ["Lu", 0.2623, 0.3696, 0.7043], ["O", 0.3021, 0.8588, 0.9072], ["Sr", 0.5231, 0.2672, 0.8793], ["N", 0.3978, 0.047, 0.8487], ["O", 0.3283, 0.2482, 0.7276], ["N", 0.84, 0.4536, 0.6802], ["O", 0.9634, 0.5116, 0.9636], ["Lu", 0.5725, 0.9843, 0.7002], ["Lu", 0.748, 0.7142, 0.9362], ["Lu", 0.94, 0.3308, 0.6943], ["O", 0.3994, 0.6623, 0.8619], ["O", 0.3493, 0.5061, 0.9118], ["N", 0.7351, 0.0517, 0.8506], ["Lu", 0.5238, 0.8338, 0.6335], ["Sr", 0.8516, 0.5903, 0.8744], ["Lu", 0.9091, 0.6637, 0.6976], ["N", 0.3767, 0.9335, 0.7331], ["O", 0.9269, 0.0255, 0.7827], ["O", 0.6186, 0.3069, 0.7522], ["O", 0.7389, 0.7283, 0.8586], ["Sr", 0.8156, 0.7919, 0.7602], ["N", 0.1157, 0.8038, 0.6715], ["Sr", 0.0979, 0.7165, 0.9366], ["Sr", 0.7407, 0.8694, 0.8189], ["O", 0.8535, 0.6771, 0.6181], ["O", 0.4879, 0.5069, 0.6159], ["Lu", 0.8371, 0.4912, 0.7557], ["O", 0.0665, 0.0743, 0.6706], ["O", 0.9528, 0.1212, 0.9006], ["O", 0.2716, 0.0844, 0.7837], ["O", 0.6787, 0.806, 0.6164], ["Sr", 0.4683, 0.7901, 0.7633], ["Sr", 0.5894, 0.3532, 0.7033], ["O", 0.9345, 0.3844, 0.7746], ["Lu", 0.8898, 0.9227, 0.8797], ["N", 0.9352, 0.6665, 0.7828], ["N", 0.8065, 0.7778, 0.675], ["N", 0.5181, 0.011, 0.6197], ["Sr", 0.1957, 0.2657, 0.882], ["Sr", 0.0075, 0.5342, 0.8157], ["Lu", 0.4433, 0.6869, 0.9413], ["O", 0.9849, 0.0166, 0.6154], ["O", 0.1762, 0.332, 0.6167], ["O", 0.0931, 0.3965, 0.8531], ["O", 0.3217, 0.1785, 0.9147], ["Lu", 0.677, 0.643, 0.6406], ["Sr", 0.8117, 0.1386, 0.7627], ["Sr", 0.4574, 0.3007, 0.6392], ["O", 0.6298, 0.4956, 0.9085], ["O", 0.1014, 0.0201, 0.8571], ["O", 0.1312, 0.4121, 0.67], ["Lu", 0.8876, 0.2596, 0.8727], ["N", 0.8425, 0.8809, 0.9686], ["N", 0.4782, 0.7959, 0.6761], ["O", 0.3301, 0.6694, 0.6176], ["O", 0.5058, 0.9399, 0.9599], ["O", 0.8736, 0.2275, 0.9619], ["N", 0.7967, 0.1265, 0.677], ["O", 0.5624, 0.6715, 0.7907], ["O", 0.7308, 0.5853, 0.7284], ["Lu", 0.6879, 0.1921, 0.6432], ["O", 0.0213, 0.948, 0.7307], ["O", 0.2317, 0.352, 0.7809], ["N", 0.459, 0.482, 0.6737], ["O", 0.8524, 0.2082, 0.6165], ["O", 0.6026, 0.1386, 0.9119], ["Lu", 0.4131, 0.0469, 0.9379], ["Sr", 0.9867, 0.569, 0.6359], ["Sr", 0.2321, 0.0223, 0.7027], ["Lu", 0.121, 0.1375, 0.7598], ["Lu", 0.1829, 0.5715, 0.8793], ["Sr", 0.3459, 0.5139, 0.8201], ["O", 0.2957, 0.1052, 0.6168], ["Lu", 0.2749, 0.1252, 0.8274], ["Sr", 0.0827, 0.0442, 0.9402], ["O", 0.6788, 0.3516, 0.6188], ["O", 0.1424, 0.8097, 0.6154], ["Sr", 0.7385, 0.0304, 0.9351], ["O", 0.4849, 0.1268, 0.6711], ["O", 0.2508, 0.6114, 0.9623], ["N", 0.3555, 0.5602, 0.7285], ["Lu", 0.3162, 0.5001, 0.6416], ["Lu", 0.1354, 0.7712, 0.7632], ["N", 0.5382, 0.5822, 0.9621], ["Lu", 0.885, 0.9862, 0.6999], ["Lu", 0.6206, 0.1317, 0.8293], ["N", 0.9515, 0.8101, 0.9084], ["Sr", 0.7497, 0.3568, 0.9378]]}, "structure_after_r2scan": {"lattice_angstrom": [[9.567, 5.524, 0.0], [-9.567, 5.524, 0.0], [0.0, 0.0, 48.497]], "sites_fractional": [["Ga", 0.0003, 0.496, 0.5694], ["Ga", 0.1643, 0.8329, 0.5784], ["Ga", 0.9983, 0.0029, 0.5786], ["Ga", 0.1713, 0.3315, 0.5787], ["Ga", 0.333, 0.6652, 0.5786], ["Ga", 0.325, 0.1529, 0.5794], ["Ga", 0.498, 0.4994, 0.5784], ["Ga", 0.6721, 0.8294, 0.5783], ["Ga", 0.5041, 0.0019, 0.5805], ["Ga", 0.666, 0.3327, 0.581], ["Ga", 0.8387, 0.6699, 0.5798], ["Ga", 0.8323, 0.168, 0.5792], ["N", 0.1673, 0.6658, 0.5647], ["N", 0.3347, 0.9941, 0.5649], ["N", 0.1673, 0.1654, 0.5649], ["N", 0.3326, 0.5001, 0.5649], ["N", 0.5026, 0.8314, 0.5662], ["N", 0.4958, 0.328, 0.5671], ["N", 0.6696, 0.6618, 0.5651], ["N", 0.8309, 0.0014, 0.5651], ["N", 0.6678, 0.1698, 0.5656], ["N", 0.8334, 0.4999, 0.5658], ["N", 0.9993, 0.8358, 0.5651], ["N", 0.0033, 0.3302, 0.5646], ["Ga", 0.1695, 0.6694, 0.5241], ["Ga", 0.3344, 0.9999, 0.5253], ["Ga", 0.1671, 0.1662, 0.5252], ["Ga", 0.3333, 0.5, 0.525], ["Ga", 0.501, 0.8341, 0.5258], ["Ga", 0.4988, 0.3319, 0.5262], ["Ga", 0.667, 0.6661, 0.5252], ["Ga", 0.8329, 0.0, 0.5252], ["Ga", 0.6662, 0.1668, 0.5257], ["Ga", 0.8301, 0.5, 0.5246], ["Ga", 0.9997, 0.834, 0.5253], ["Ga", 0.0004, 0.3299, 0.5241], ["N", 0.0, 0.5, 0.5118], ["N", 0.1667, 0.8333, 0.5118], ["N", 0.0, 0.0, 0.5118], ["N", 0.1667, 0.3333, 0.5118], ["N", 0.3333, 0.6667, 0.5118], ["N", 0.3333, 0.1667, 0.5118], ["N", 0.5, 0.5, 0.5118], ["N", 0.6667, 0.8333, 0.5118], ["N", 0.5, 0.0, 0.5118], ["N", 0.6667, 0.3333, 0.5118], ["N", 0.8333, 0.6667, 0.5118], ["N", 0.8333, 0.1667, 0.5118], ["Ga", 0.0, 0.5, 0.4714], ["Ga", 0.1667, 0.8333, 0.4714], ["Ga", 0.0, 0.0, 0.4714], ["Ga", 0.1667, 0.3333, 0.4714], ["Ga", 0.3333, 0.6667, 0.4714], ["Ga", 0.3333, 0.1667, 0.4714], ["Ga", 0.5, 0.5, 0.4714], ["Ga", 0.6667, 0.8333, 0.4714], ["Ga", 0.5, 0.0, 0.4714], ["Ga", 0.6667, 0.3333, 0.4714], ["Ga", 0.8333, 0.6667, 0.4714], ["Ga", 0.8333, 0.1667, 0.4714], ["N", 0.1667, 0.6667, 0.4582], ["N", 0.3333, 1.0, 0.4582], ["N", 0.1667, 0.1667, 0.4582], ["N", 0.3333, 0.5, 0.4582], ["N", 0.5, 0.8333, 0.4582], ["N", 0.5, 0.3333, 0.4582], ["N", 0.6667, 0.6667, 0.4582], ["N", 0.8333, 1.0, 0.4582], ["N", 0.6667, 0.1667, 0.4582], ["N", 0.8333, 0.5, 0.4582], ["N", 0.0, 0.8333, 0.4582], ["N", 1.0, 0.3333, 0.4582], ["Ga", 0.1667, 0.6667, 0.4179], ["Ga", 0.3333, 1.0, 0.4179], ["Ga", 0.1667, 0.1667, 0.4179], ["Ga", 0.3333, 0.5, 0.4179], ["Ga", 0.5, 0.8333, 0.4179], ["Ga", 0.5, 0.3333, 0.4179], ["Ga", 0.6667, 0.6667, 0.4179], ["Ga", 0.8333, 1.0, 0.4179], ["Ga", 0.6667, 0.1667, 0.4179], ["Ga", 0.8333, 0.5, 0.4179], ["Ga", 0.0, 0.8333, 0.4179], ["Ga", 1.0, 0.3333, 0.4179], ["N", 0.0, 0.5, 0.4047], ["N", 0.1667, 0.8333, 0.4047], ["N", 0.0, 0.0, 0.4047], ["N", 0.1667, 0.3333, 0.4047], ["N", 0.3333, 0.6667, 0.4047], ["N", 0.3333, 0.1667, 0.4047], ["N", 0.5, 0.5, 0.4047], ["N", 0.6667, 0.8333, 0.4047], ["N", 0.5, 0.0, 0.4047], ["N", 0.6667, 0.3333, 0.4047], ["N", 0.8333, 0.6667, 0.4047], ["N", 0.8333, 0.1667, 0.4047], ["Ga", 0.0, 0.5, 0.3643], ["Ga", 0.1667, 0.8333, 0.3643], ["Ga", 0.0, 0.0, 0.3643], ["Ga", 0.1667, 0.3333, 0.3643], ["Ga", 0.3333, 0.6667, 0.3643], ["Ga", 0.3333, 0.1667, 0.3643], ["Ga", 0.5, 0.5, 0.3643], ["Ga", 0.6667, 0.8333, 0.3643], ["Ga", 0.5, 0.0, 0.3643], ["Ga", 0.6667, 0.3333, 0.3643], ["Ga", 0.8333, 0.6667, 0.3643], ["Ga", 0.8333, 0.1667, 0.3643], ["N", 0.1667, 0.6667, 0.3511], ["N", 0.3333, 1.0, 0.3511], ["N", 0.1667, 0.1667, 0.3511], ["N", 0.3333, 0.5, 0.3511], ["N", 0.5, 0.8333, 0.3511], ["N", 0.5, 0.3333, 0.3511], ["N", 0.6667, 0.6667, 0.3511], ["N", 0.8333, 1.0, 0.3511], ["N", 0.6667, 0.1667, 0.3511], ["N", 0.8333, 0.5, 0.3511], ["N", 0.0, 0.8333, 0.3511], ["N", 1.0, 0.3333, 0.3511], ["H", 0.3333, 1.0, 0.3301], ["H", 0.1667, 0.1667, 0.3301], ["H", 0.3333, 0.5, 0.3301], ["H", 0.5, 0.8333, 0.3301], ["H", 0.6667, 0.6667, 0.3301], ["H", 0.6667, 0.1667, 0.3301], ["H", 0.8333, 0.5, 0.3301], ["H", 0.0, 0.8333, 0.3301], ["H", 1.0, 0.3333, 0.3301], ["Ga", 0.9913, 0.506, 0.0003], ["Ga", 0.1762, 0.8522, 0.9999], ["Ga", 0.9789, 0.9815, 0.0014], ["Ga", 0.175, 0.3253, 0.9988], ["Ga", 0.3166, 0.6557, 0.9995], ["Ga", 0.3534, 0.1727, 0.9982], ["Ga", 0.5044, 0.5145, 0.9997], ["Ga", 0.6826, 0.8331, 0.9997], ["Ga", 0.5062, 0.9906, 0.9981], ["Ga", 0.6373, 0.3222, 0.9991], ["Ga", 0.832, 0.6818, 0.0013], ["Ga", 0.8405, 0.1806, 0.9994], ["N", 0.1616, 0.6748, 0.0127], ["N", 0.3481, 0.0058, 0.0133], ["N", 0.165, 0.152, 0.0104], ["N", 0.3291, 0.4974, 0.0131], ["N", 0.5003, 0.821, 0.0113], ["N", 0.4925, 0.3444, 0.0157], ["N", 0.667, 0.6692, 0.0162], ["N", 0.8314, 0.0119, 0.0144], ["N", 0.6664, 0.1684, 0.0117], ["N", 0.8174, 0.4987, 0.0112], ["N", 0.0053, 0.8331, 0.0151], ["N", 0.0107, 0.3434, 0.0121], ["Ga", 0.1663, 0.6683, 0.0532], ["Ga", 0.3359, 0.0013, 0.0533], ["Ga", 0.1673, 0.1646, 0.0523], ["Ga", 0.3332, 0.4995, 0.0532], ["Ga", 0.5003, 0.8313, 0.0524], ["Ga", 0.4992, 0.3351, 0.0544], ["Ga", 0.666, 0.6663, 0.055], ["Ga", 0.8324, 0.0017, 0.0541], ["Ga", 0.6664, 0.1665, 0.0526], ["Ga", 0.8297, 0.4997, 0.0527], ["Ga", 0.001, 0.8328, 0.0546], ["Ga", 0.0023, 0.3347, 0.0528], ["N", 0.0, 0.5, 0.0668], ["N", 0.1667, 0.8333, 0.0668], ["N", 0.0, 0.0, 0.0668], ["N", 0.1667, 0.3333, 0.0668], ["N", 0.3333, 0.6667, 0.0668], ["N", 0.3333, 0.1667, 0.0668], ["N", 0.5, 0.5, 0.0668], ["N", 0.6667, 0.8333, 0.0668], ["N", 0.5, 0.0, 0.0668], ["N", 0.6667, 0.3333, 0.0668], ["N", 0.8333, 0.6667, 0.0668], ["N", 0.8333, 0.1667, 0.0668], ["Ga", 0.0, 0.5, 0.1071], ["Ga", 0.1667, 0.8333, 0.1071], ["Ga", 0.0, 0.0, 0.1071], ["Ga", 0.1667, 0.3333, 0.1071], ["Ga", 0.3333, 0.6667, 0.1071], ["Ga", 0.3333, 0.1667, 0.1071], ["Ga", 0.5, 0.5, 0.1071], ["Ga", 0.6667, 0.8333, 0.1071], ["Ga", 0.5, 0.0, 0.1071], ["Ga", 0.6667, 0.3333, 0.1071], ["Ga", 0.8333, 0.6667, 0.1071], ["Ga", 0.8333, 0.1667, 0.1071], ["N", 0.1667, 0.6667, 0.1203], ["N", 0.3333, 1.0, 0.1203], ["N", 0.1667, 0.1667, 0.1203], ["N", 0.3333, 0.5, 0.1203], ["N", 0.5, 0.8333, 0.1203], ["N", 0.5, 0.3333, 0.1203], ["N", 0.6667, 0.6667, 0.1203], ["N", 0.8333, 1.0, 0.1203], ["N", 0.6667, 0.1667, 0.1203], ["N", 0.8333, 0.5, 0.1203], ["N", 0.0, 0.8333, 0.1203], ["N", 1.0, 0.3333, 0.1203], ["Ga", 0.1667, 0.6667, 0.1607], ["Ga", 0.3333, 1.0, 0.1607], ["Ga", 0.1667, 0.1667, 0.1607], ["Ga", 0.3333, 0.5, 0.1607], ["Ga", 0.5, 0.8333, 0.1607], ["Ga", 0.5, 0.3333, 0.1607], ["Ga", 0.6667, 0.6667, 0.1607], ["Ga", 0.8333, 1.0, 0.1607], ["Ga", 0.6667, 0.1667, 0.1607], ["Ga", 0.8333, 0.5, 0.1607], ["Ga", 0.0, 0.8333, 0.1607], ["Ga", 1.0, 0.3333, 0.1607], ["N", 0.0, 0.5, 0.1739], ["N", 0.1667, 0.8333, 0.1739], ["N", 0.0, 0.0, 0.1739], ["N", 0.1667, 0.3333, 0.1739], ["N", 0.3333, 0.6667, 0.1739], ["N", 0.3333, 0.1667, 0.1739], ["N", 0.5, 0.5, 0.1739], ["N", 0.6667, 0.8333, 0.1739], ["N", 0.5, 0.0, 0.1739], ["N", 0.6667, 0.3333, 0.1739], ["N", 0.8333, 0.6667, 0.1739], ["N", 0.8333, 0.1667, 0.1739], ["Ga", 0.0, 0.5, 0.2142], ["Ga", 0.1667, 0.8333, 0.2142], ["Ga", 0.0, 0.0, 0.2142], ["Ga", 0.1667, 0.3333, 0.2142], ["Ga", 0.3333, 0.6667, 0.2142], ["Ga", 0.3333, 0.1667, 0.2142], ["Ga", 0.5, 0.5, 0.2142], ["Ga", 0.6667, 0.8333, 0.2142], ["Ga", 0.5, 0.0, 0.2142], ["Ga", 0.6667, 0.3333, 0.2142], ["Ga", 0.8333, 0.6667, 0.2142], ["Ga", 0.8333, 0.1667, 0.2142], ["N", 0.1667, 0.6667, 0.2274], ["N", 0.3333, 1.0, 0.2274], ["N", 0.1667, 0.1667, 0.2274], ["N", 0.3333, 0.5, 0.2274], ["N", 0.5, 0.8333, 0.2274], ["N", 0.5, 0.3333, 0.2274], ["N", 0.6667, 0.6667, 0.2274], ["N", 0.8333, 1.0, 0.2274], ["N", 0.6667, 0.1667, 0.2274], ["N", 0.8333, 0.5, 0.2274], ["N", 0.0, 0.8333, 0.2274], ["N", 1.0, 0.3333, 0.2274], ["H", 0.3333, 1.0, 0.2484], ["H", 0.1667, 0.1667, 0.2484], ["H", 0.3333, 0.5, 0.2484], ["H", 0.5, 0.8333, 0.2484], ["H", 0.6667, 0.6667, 0.2484], ["H", 0.6667, 0.1667, 0.2484], ["H", 0.8333, 0.5, 0.2484], ["H", 0.0, 0.8333, 0.2484], ["H", 1.0, 0.3333, 0.2484], ["O", 0.1974, 0.3011, 0.96], ["N", 0.6264, 0.7773, 0.9122], ["Lu", 0.5411, 0.6088, 0.8823], ["Lu", 0.3171, 0.9552, 0.6401], ["O", 0.7478, 0.324, 0.8517], ["N", 0.6772, 0.8929, 0.7247], ["Lu", 0.4506, 0.1045, 0.7615], ["Sr", 0.2401, 0.7046, 0.7024], ["Lu", 0.1899, 0.8879, 0.8738], ["Lu", 0.9971, 0.8802, 0.6454], ["Lu", 0.0633, 0.3928, 0.9456], ["O", 0.0944, 0.6767, 0.8608], ["Lu", 0.1496, 0.4537, 0.7583], ["O", 0.0352, 0.6526, 0.7333], ["O", 0.5758, 0.0502, 0.7873], ["N", 0.4987, 0.2407, 0.9657], ["N", 0.9883, 0.4263, 0.9062], ["N", 0.0447, 0.2673, 0.7288], ["O", 0.1973, 0.9179, 0.963], ["Sr", 0.5043, 0.8972, 0.8782], ["O", 0.3612, 0.3078, 0.8447], ["Lu", 0.4125, 0.3625, 0.94], ["O", 0.2118, 0.6534, 0.7832], ["Sr", 0.4822, 0.4574, 0.7604], ["Lu", 0.5557, 0.6813, 0.701], ["Lu", 0.0013, 0.182, 0.6412], ["Lu", 0.2607, 0.3678, 0.7047], ["O", 0.2976, 0.8557, 0.9073], ["Sr", 0.5124, 0.2534, 0.8781], ["N", 0.3859, 0.0334, 0.8481], ["O", 0.3235, 0.244, 0.7292], ["N", 0.8489, 0.4601, 0.683], ["O", 0.9586, 0.4999, 0.963], ["Lu", 0.5725, 0.9824, 0.7], ["Lu", 0.7417, 0.6982, 0.9353], ["Lu", 0.9402, 0.327, 0.6947], ["O", 0.3905, 0.6469, 0.8624], ["O", 0.3412, 0.4897, 0.9115], ["N", 0.7222, 0.0398, 0.8501], ["Lu", 0.5203, 0.829, 0.6336], ["Sr", 0.8438, 0.5784, 0.8725], ["Lu", 0.9098, 0.6715, 0.6987], ["N", 0.3973, 0.95, 0.7302], ["O", 0.9217, 0.0276, 0.7822], ["O", 0.6169, 0.312, 0.7534], ["O", 0.731, 0.7172, 0.8585], ["Sr", 0.8087, 0.796, 0.7589], ["N", 0.115, 0.8052, 0.6718], ["Sr", 0.0927, 0.7075, 0.936], ["Sr", 0.744, 0.866, 0.8183], ["O", 0.8534, 0.6736, 0.6182], ["O", 0.4855, 0.5066, 0.616], ["Lu", 0.8383, 0.5006, 0.756], ["O", 0.0645, 0.0727, 0.6705], ["O", 0.9434, 0.1066, 0.9003], ["O", 0.2461, 0.0412, 0.7824], ["O", 0.6769, 0.8033, 0.616], ["Sr", 0.4639, 0.7924, 0.7634], ["Sr", 0.5927, 0.3542, 0.7036], ["O", 0.9337, 0.3884, 0.7734], ["Lu", 0.8825, 0.9086, 0.8799], ["N", 0.927, 0.6641, 0.7863], ["N", 0.8054, 0.7788, 0.6743], ["N", 0.5167, 0.0069, 0.6193], ["Sr", 0.186, 0.2513, 0.8805], ["Sr", 0.0015, 0.5216, 0.8155], ["Lu", 0.4347, 0.6662, 0.94], ["O", 0.9847, 0.0183, 0.6154], ["O", 0.1761, 0.3337, 0.6166], ["O", 0.0816, 0.3808, 0.8526], ["O", 0.3128, 0.1664, 0.9144], ["Lu", 0.6774, 0.6421, 0.6406], ["Sr", 0.8078, 0.1419, 0.762], ["Sr", 0.4551, 0.3006, 0.6398], ["O", 0.622, 0.4821, 0.9082], ["O", 0.0904, 0.0047, 0.8567], ["O", 0.1256, 0.4016, 0.6694], ["Lu", 0.8764, 0.2448, 0.8722], ["N", 0.8385, 0.8448, 0.9721], ["N", 0.469, 0.7908, 0.6758], ["O", 0.3271, 0.6658, 0.6171], ["O", 0.5079, 0.9463, 0.9607], ["O", 0.8712, 0.2115, 0.9614], ["N", 0.7999, 0.1276, 0.6758], ["O", 0.5607, 0.6731, 0.7907], ["O", 0.7231, 0.5878, 0.7287], ["Lu", 0.6852, 0.1882, 0.6431], ["O", 0.0143, 0.9516, 0.73], ["O", 0.2323, 0.3478, 0.7812], ["N", 0.4549, 0.4786, 0.6745], ["O", 0.8522, 0.2086, 0.6161], ["O", 0.5969, 0.1292, 0.9111], ["Lu", 0.407, 0.0381, 0.9373], ["Sr", 0.9974, 0.5774, 0.6386], ["Sr", 0.2286, 0.0219, 0.7029], ["Lu", 0.1143, 0.1361, 0.7585], ["Lu", 0.1723, 0.5533, 0.8789], ["Sr", 0.3491, 0.5077, 0.8196], ["O", 0.2972, 0.1056, 0.6164], ["Lu", 0.2606, 0.1054, 0.8258], ["Sr", 0.0773, 0.0326, 0.9397], ["O", 0.6754, 0.349, 0.6188], ["O", 0.1452, 0.8104, 0.6153], ["Sr", 0.7273, 0.0216, 0.9331], ["O", 0.4863, 0.1308, 0.6697], ["O", 0.2482, 0.6059, 0.9622], ["N", 0.3504, 0.5594, 0.7293], ["Lu", 0.3142, 0.5004, 0.6427], ["Lu", 0.1278, 0.7837, 0.769], ["N", 0.5333, 0.569, 0.9616], ["Lu", 0.8793, 0.9845, 0.6992], ["Lu", 0.6108, 0.1221, 0.8286], ["N", 0.9443, 0.7983, 0.9086], ["Sr", 0.7455, 0.3471, 0.9364]]}, "definitions": "The barrier for holes is the channel's valence edge less the insulator's, and that for electrons is the insulator's conduction edge less the channel's. By our own rule, the glass's valence edge passes over one filled level for every 20 anions, which in oxides usually puts it 0.2 to 0.7 eV under the highest, and with nitrogen can put it further. Its conduction edge passes over up to as many empty levels that are spread over fewer than ten atoms.", "notes_on_the_results": {"caveats": ["Half or more of this design's stacks partly crystallised, so its mean barriers aren't those of a wholly amorphous insulator."]}, "run_times": ["r²SCAN and HSE06 on the channel's crystal (4 atoms): 11 s on 16 vCPUs (Intel Xeon).", "melt, quench and vibrations of the glass with PET-MAD, 6 runs (100 atoms): 1,639 to 1,878 s each on 4 vCPUs (AMD EPYC).", "r²SCAN relaxation of the glass in the DFT code, 6 runs (100 atoms): 464 to 709 s each on 16 vCPUs (AMD EPYC, Intel Xeon).", "levels of the glass in the DFT code, once with HSE06 and twice with dielectric-dependent PBE0, 6 runs (100 atoms): 553 to 1,160 s each on 16 vCPUs (AMD EPYC, Intel Xeon).", "melt and quench of the insulator on the channel with PET-MAD, 10 runs (282 atoms): 758 to 1,729 s each on 16 vCPUs (AMD EPYC, Intel Xeon).", "r²SCAN relaxation of the stack in the DFT code, 10 runs (372 atoms): 607 to 1,514 s each on 16 vCPUs (AMD EPYC, Intel Xeon)."]}